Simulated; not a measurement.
{"material": "amorphous Ca₇₀La₃₀", "nominal_atomic_percent": {"Ca": 70.0, "La": 30.0}, "how_its_cells_were_made": "The learned potential PET-MAD-S 1.6 cooled 6 melts of about 100 atoms (starting temperature 1500 to 1700 K) at 18 to 160 K/ps, with its pressure corrected to DFT's, to 45% of their starting temperature, and then to 300 K in a few ps. VASP, in r²SCAN at one k-point, without spin, then relaxed each glass's atoms and volume at 0 K. So fast a quench leaves more disorder than a real glass has, and the composition may really crystallise or unmix.", "cell": "Number 2 of 6. One cell's values scatter about the glass's.", "atoms_in_the_cell": {"Ca": 70, "La": 30}, "structure": {"method": "A learned potential's quench, relaxed in r²SCAN by VASP.", "cubic_cell_side_angstrom": 16.094, "positions_angstrom": {"Ca": [[14.07, 14.71, 7.6], [4.54, 0.49, 12.02], [11.09, 1.94, 8.62], [1.59, 11.77, 15.26], [11.13, 4.35, 3.6], [14.79, 1.38, 10.01], [13.41, 6.94, 5.82], [6.48, 9.97, 11.46], [14.22, 13.61, 3.89], [7.67, 3.59, 9.38], [4.86, 4.4, 6.8], [14.16, 3.22, 6.46], [12.18, 9.57, 15.53], [1.72, 3.66, 4.35], [8.58, 10.87, 15.35], [9.88, 8.71, 5.18], [10.66, 9.44, 12.21], [1.56, 9.15, 6.1], [2.95, 15.2, 15.03], [12.35, 12.05, 9.61], [11.94, 15.53, 11.29], [9.24, 12.85, 11.61], [5.75, 9.13, 5.84], [13.39, 6.2, 0.9], [1.69, 2.25, 7.96], [11.77, 2.95, 16.07], [0.5, 4.84, 10.78], [9.4, 14.83, 8.07], [8.31, 11.07, 8.11], [0.22, 11.91, 9.4], [7.28, 7.3, 8.48], [3.87, 11.05, 8.49], [13.03, 5.17, 9.55], [11.87, 0.6, 5.05], [14.42, 12.55, 0.27], [7.77, 11.42, 3.51], [0.74, 5.76, 7.15], [15.11, 8.4, 9.36], [6.3, 8.53, 1.85], [3.73, 6.68, 4.01], [3.36, 12.62, 12.13], [7.59, 5.82, 4.36], [14.59, 2.89, 2.59], [6.1, 1.17, 15.71], [11.59, 13.24, 14.36], [5.83, 13.53, 6.22], [15.83, 14.3, 12.52], [15.89, 8.6, 15.74], [4.43, 9.1, 14.55], [1.7, 9.31, 11.86], [14.16, 7.01, 12.89], [3.69, 0.45, 5.26], [3.48, 7.28, 9.26], [9.94, 7.82, 1.63], [0.03, 0.35, 4.88], [2.32, 15.01, 9.2], [5.66, 15.16, 2.67], [10.18, 5.19, 7.07], [8.49, 4.51, 0.71], [5.12, 12.15, 0.56], [5.46, 3.16, 2.96], [11.34, 8.7, 8.49], [2.52, 1.81, 1.35], [14.38, 10.86, 12.66], [12.13, 15.64, 1.49], [9.64, 6.18, 10.98], [4.0, 3.68, 10.5], [6.11, 13.68, 9.96], [5.65, 0.78, 8.31], [6.59, 13.92, 13.82]], "La": [[9.01, 14.68, 4.24], [10.6, 2.85, 12.19], [3.84, 11.38, 3.86], [8.89, 1.27, 2.24], [15.83, 3.8, 15.38], [5.74, 6.26, 12.26], [13.7, 0.52, 14.35], [0.98, 1.77, 13.0], [7.94, 7.46, 14.26], [15.8, 15.88, 0.51], [1.59, 13.02, 5.94], [5.19, 5.5, 16.03], [13.66, 3.34, 12.73], [8.2, 0.49, 11.39], [2.68, 9.32, 1.78], [14.18, 10.79, 6.31], [3.51, 3.54, 14.21], [13.16, 9.59, 3.19], [11.18, 12.01, 2.44], [11.19, 12.08, 5.77], [0.22, 10.75, 2.98], [8.8, 14.18, 0.88], [7.37, 3.59, 13.23], [1.85, 14.03, 2.45], [1.77, 5.64, 0.98], [16.09, 6.83, 3.28], [10.79, 5.99, 14.31], [9.48, 0.37, 14.43], [8.14, 1.86, 5.59], [2.11, 6.21, 13.62]]}}, "density": {"method": "The volume that VASP's r²SCAN gave after the learned potential's quench.", "known_error": "Against 31 measured amorphous metals it was 3% high on average, and its root-mean-square error in a change was 9%.", "g_per_cm3": 2.78}, "resistivity": {"method": "Calculated by the Kubo–Greenwood formula, in r²SCAN without spin, by our plane-wave PAW DFT code, at 500 eV on a shifted 3×3×3 mesh. The formula's delta function is broadened to a half-width of 0.1 eV at 1/e of its height. The conductivity is averaged over the axes. The structure is VASP's relaxed one, with no thermal motion, so the temperature enters only by the Fermi function. Spin–orbit coupling, localisation beyond the cell, and a real sample's impurities, voids and surfaces are left out.", "known_error": "It narrowly missed our bar on 93 measured amorphous metals with under 40% of Mn, Fe and Co. It was about 10% low on average, and the root-mean-square error of the logarithm was 26% (32% among films), against 53% for one constant. By a split made afterwards, the 71 that are based on transition metals give 21% against 28%, with 83% of clearly different pairs in the right order, where our bar is 85%. All ten that measure over 300 µΩ cm came out at 0.4 to 0.7 of that. Only one of the 93 held nitrogen, and none was a boride or phosphide of an early transition metal.", "at_300_k_microohm_cm": 155.0, "at_other_broadenings_microohm_cm": {"0.05 eV": 156.0, "0.2 eV": 156.0, "0.4 eV": 169.0}, "notes_on_the_results": {"cautions": ["Among the checked alloys that were calculated at 100 to 200 µΩ cm, one constant did as well as this method (22%), so a small difference from another such alloy may not be real."]}}, "density_of_states": {"method": "Our sums over the same levels, in r²SCAN without spin, by our plane-wave PAW DFT code, each broadened by exp(−x²/s²) with s = 0.15 eV, and counting both spins.", "known_error": "It wasn't checked against measurements. A measured Sommerfeld coefficient is larger than the bare one, by the electrons' coupling to vibrations and spins.", "at_the_fermi_level_per_ev_and_atom": 1.3}, "run_times": ["r²SCAN ground state and Kubo–Greenwood sums in our DFT code (100 atoms): 297 s on 60 vCPUs (AMD EPYC)."]}